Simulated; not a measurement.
{"title": "Cl• breaking the last Ge–Ge back bond of (*Ge)GeBr₃, on Ge(100)-(2×1), with one Br on each dimer atom (after 2 Br₂)", "sort": "a radical's attack on the last back bond", "process": "chemical etching, by neutral molecules or atoms in a vacuum, with no ions, light or solvent", "equation": "(*Ge)GeBr₃ + Cl(g) → *Ge• + GeBr₃Cl(g)", "notation": "A star marks an atom that is bound to the rest of the solid, a dot a dangling bond, and (g) one molecule or atom in the gas.", "surface": "Ge(100)-(2×1), with one Br on each dimer atom. It was made from the H-ended face, with Br in place of each H. The surface had already been through (*Ge)₂(*GeBr)GeBr + Br₂(g) → (*Ge)₂GeBr₂ + *GeBr₂. Then came (*Ge)₂GeBr₂ + Br₂(g) → (*Ge)GeBr₃ + *GeBr. Each earlier step gave the lowest such product that a search found, whatever its barrier. Br82 also leans on Ge49, at 2.8 Å, which the site's formula leaves out.", "molecules": ["Cl, chlorine atom"], "series": [{"series": "A radical breaks one of a surface atom's bonds (the surface: Ge(100)-(2×1), with one Br on each dimer atom; the site: 1; the bond: to *Ge (a back bond); the atom's end groups: Br₃; the atom's bonds to the solid: 1; the atom that the radical attacks: the reacting one; the earlier steps: 2 × Br₂)", "what_changes": "the etchant", "here": "Cl"}, {"series": "A radical breaks one of a surface atom's bonds (the etchant: Cl; the atom's end groups: Br₃; the atom's bonds to the solid: 1; the atom that the radical attacks: the reacting one; the earlier steps: 2 × Br₂; the kind of bond: one to the solid)", "what_changes": "the surface and its site", "here": "Ge(100)-(2×1), with one Br on each dimer atom; site 1; (*Ge)GeBr₃; bond to *Ge (a back bond)"}, {"series": "A radical breaks one of a surface atom's bonds (the etchant: Cl; the surface: Ge(100)-(2×1), with one Br on each dimer atom; the site: 1; the atom's end groups at first: Br; the atom that the radical attacks: the reacting one; the kind of bond: one to the solid; the earlier steps' gas: Br₂)", "what_changes": "the number of earlier steps on that atom", "here": "2, (*Ge)GeBr₃, bond to *Ge (a back bond)"}], "method": {"slab": "The slab was cut from the bulk crystal, with 7 atomic layers and an H-capped back. The lowest 2 layers and their H are held. For this record DFT relaxed all but the 32 held atoms of the slab's 84 (Ge₅₆H₁₆Br₁₂), in a periodic cell of 11.31 by 11.31 Å at 90° (1.28 nm²) that is 27.5 Å high.", "dft": "Plane-wave PAW DFT, with a cutoff of 510 eV (around which the plane waves fade out), a 2×2 mesh of k-points shifted from Γ by 0.5 and 0.5 of a step, Gaussian smearing of 0.01 eV and a dipole correction. Each gas is one molecule in a box, at the same cutoff. Structures were converged on r²SCAN+rVV10's own forces, to 0.03 eV/Å unless a doubt says otherwise, by our optimiser, in which a learned potential only chooses the next point. Each energy is then a single point with a search for lower electronic states, magnetic ones included. The values in HSE06-D3(BJ), rev-vdW-DF2 and RPBE are such single points on r²SCAN+rVV10's structures, and not those methods' own minima or saddles. RPBE has no dispersion term, so can put a state that dispersion binds, as it does a large adsorbed molecule, far too high.", "search": "Paths were searched with the potential PET-MAD (PET-MAD-S 1.6, learned from r²SCAN without spin), with D3(BJ) added. From 1 choice of reacting atoms it relaxed 94 poses with the bonds half made, tried to climb from 1 of them to saddles, and drove the bonds from 26 other starts, and found 5 paths, repeats included. The lowest paths, if any, were then tried in DFT. Each saddle has a negative curvature in DFT, and was followed down on both sides. A lower path, or another reaction altogether, may exist. Any barrier between the gas and the path's start wasn't searched for in DFT. Beside those counts, a second search from 20 new starts, with another learned potential, offered DFT two further paths. Paths that begin after some other reaction were refused. The lowest product was also sought by a second search, from new starts. DFT's best path from those searches strayed from the named mechanism, with its top at -0.27 eV from the reactants apart in r²SCAN+rVV10. In a further try DFT led the etchant to the bond along 5 open lines, which PET-MAD had helped to choose. On a line, one of the etchant's atoms was held near points 0.2 Å apart while the rest relaxed roughly, and was then let go. Saddles were sought freely from the humps of any line that ended as asked. Of 5 starts, 5 gave the step's new bonds with no other change, and none took the etchant to another atom or bond. The path that is given came from that try.", "clusters": "A value “on a cluster” is the slab's in HSE06-D3(BJ), plus the named method's less HSE06-D3(BJ)'s on H17Br7ClGe11, which is cut from each structure around the reacting atoms, with H on its 17 cut bonds. A gas is its own cluster. Those runs are the DFT code's, all-electron and scalar-relativistic, with the functionals in x2c-TZVPPall with added diffuse functions, and with no counterpoise correction. Whatever the cluster leaves out, such as most of a molecule's binding by dispersion, stays the hybrid's. As a test of the cut, the change from r²SCAN+rVV10 to HSE06-D3(BJ) in the barrier differs by 0.02 eV between cluster and slab, or 4% of that value.", "zero_point_terms": "They are harmonic, from the vibrations of 11 atoms at and around the reacting bonds, with all the others held.", "warnings": "The optimiser's points go through the program's interface for dynamics, which can warn of a trajectory's energy whenever the search jumps to an unrelated structure. A real change of electronic state at a given structure shows against its single point, and is then listed as a doubt."}, "known_errors": ["For five abstractions of H from silanes and germane by H or Br atoms in the gas, whose measured activation energies are 0.03 to 0.22 eV, r²SCAN+rVV10 and HSE06-D3(BJ) gave no barrier, and CCSD(T) on r²SCAN+rVV10's paths was 67% too low, so all missed our mark. The highest step of one atom's removal didn't predict the measured activation energies of eight whole etches of Si and SiO₂, and missed our mark. Three of those, all by halogens or their atoms, had a stage for which no path to a stable product was found, and the other five were off by 0.8 eV on average (about 80%).", "In a random 44 steps with a whole barrier, a harder search from another seed moved that by a mean 0.04 eV (3%), and lowered no highest saddle by over 0.05 eV, but in two it found only a barrier 0.3 or 0.5 eV (5 or 48%) higher. Of eight with a partial or stray path, it lowered one by 1.05 eV (75% of those barriers' mean). Of 11 with no barrier, it gave a saddle in one. ", "Energies are electronic ones, extrapolated to no smearing, with no zero-point, thermal or entropy terms and no spin–orbit coupling. They hold for this slab and coverage, and the slab's size wasn't varied for this case.", "A surface that earlier steps prepared may not be in its lowest form. ", "The earlier steps leave the group in a pit, where its neighbours' new atoms can press on it, and its leaving relieves that strain. ", "A radical's barrier depends on the side from which it comes, and even a harder search can miss the best side. "], "doubts": ["Semilocal DFT spreads an unpaired electron too widely, which usually lowers a radical's barriers, and can remove them.", "Spin–orbit coupling is left out. It lowers a free halogen atom more than a bound one, so energies from the gas are too low, slightly for Cl and most for I.", "Some of these results are doubtful; see the notes after them."], "reacting_bonds": {"mechanism_searched": "The radical binds to the reacting Ge atom, and the bond parts. An attack on the bond's other atom is another step.", "site_and_mechanism": "directly", "bonds_to_form": ["Ge49–Cl85"], "bonds_to_break": ["Ge49–Ge42"]}, "outcome": "One saddle was found on the path. A free etchant may well be drawn to another atom first.", "values": [{"quantity": "barrier", "definition": "The energy of the saddle less that of the adsorbed complex. The path itself starts 0.05 eV above the latter, and no barrier between those two was calculated.", "eV": {"r²SCAN+rVV10": 0.41, "HSE06-D3(BJ)": 0.49, "rev-vdW-DF2": 0.29, "RPBE": 0.43, "ωB97M-V on a cluster": 0.55}, "agreement": "The slab's 3 methods with dispersion span 0.20 eV, or 49% of r²SCAN+rVV10's value.", "zero_point_term_to_add_eV": {"r²SCAN+rVV10": -0.01}}, {"quantity": "saddle's energy from the gas", "definition": "The energy of the saddle less that of the reactants apart. It's negative where the saddle lies below the gas's level.", "eV": {"r²SCAN+rVV10": -0.2, "HSE06-D3(BJ)": -0.02, "rev-vdW-DF2": -0.47, "RPBE": 0.01, "ωB97M-V on a cluster": 0.18}, "agreement": "The slab's 3 methods with dispersion agree on the sign, and span 0.45 eV, or 225% of r²SCAN+rVV10's value. ωB97M-V on a cluster has the opposite sign to r²SCAN+rVV10.", "zero_point_term_to_add_eV": {"r²SCAN+rVV10": 0.01}}, {"quantity": "reverse barrier", "definition": "The energy of the saddle less that of the path's end.", "eV": {"r²SCAN+rVV10": 4.14, "HSE06-D3(BJ)": 4.12, "rev-vdW-DF2": 3.76, "RPBE": 5.56, "ωB97M-V on a cluster": 4.43}, "agreement": "The slab's 3 methods with dispersion span 0.38 eV, or 9% of r²SCAN+rVV10's value.", "zero_point_term_to_add_eV": {"r²SCAN+rVV10": -0.02}}, {"quantity": "largest rise", "definition": "Each method's own largest rise from one state to a later one, between the reactants and the products, among the states that it calculated. In r²SCAN+rVV10 it's from the path's end to the products apart.", "eV": {"r²SCAN+rVV10": 0.43, "HSE06-D3(BJ)": 0.58, "rev-vdW-DF2": 0.38, "RPBE": 0.43, "ωB97M-V on a cluster": 0.55}, "agreement": "The slab's 3 methods with dispersion span 0.20 eV, or 47% of r²SCAN+rVV10's value.", "zero_point_term_to_add_eV": {"r²SCAN+rVV10": -0.01}}, {"quantity": "adsorption energy", "definition": "The energy of the adsorbed complex less that of the reactants apart. It's negative where the gas binds, before it reacts. Only places near the reacting sites were searched.", "eV": {"r²SCAN+rVV10": -0.61, "HSE06-D3(BJ)": -0.51, "rev-vdW-DF2": -0.76, "RPBE": -0.42, "ωB97M-V on a cluster": -0.36}, "agreement": "The slab's 3 methods with dispersion agree on the sign, and span 0.25 eV, or 41% of r²SCAN+rVV10's value. RPBE, without dispersion, has the same sign as r²SCAN+rVV10.", "zero_point_term_to_add_eV": {"r²SCAN+rVV10": 0.02}}, {"quantity": "reaction energy", "definition": "The energy of the products apart less that of the reactants apart. It's negative where the step releases energy. The surface after was relaxed from this path's end, and may not be in its lowest form.", "eV": {"r²SCAN+rVV10": -3.92, "HSE06-D3(BJ)": -3.56, "rev-vdW-DF2": -3.85, "RPBE": -5.82, "ωB97M-V on a cluster": -3.72}, "agreement": "The slab's 3 methods with dispersion agree on the sign, and span 0.36 eV, or 9% of r²SCAN+rVV10's value. RPBE, without dispersion, has the same sign as r²SCAN+rVV10.", "zero_point_term_to_add_eV": {"r²SCAN+rVV10": 0.02}}, {"quantity": "reaction energy before anything leaves", "definition": "The energy of the path's end less that of the reactants apart.", "eV": {"r²SCAN+rVV10": -4.34, "HSE06-D3(BJ)": -4.13, "rev-vdW-DF2": -4.22, "RPBE": -5.56, "ωB97M-V on a cluster": -4.25}, "agreement": "The slab's 3 methods with dispersion agree on the sign, and span 0.21 eV, or 5% of r²SCAN+rVV10's value. RPBE, without dispersion, has the same sign as r²SCAN+rVV10.", "zero_point_term_to_add_eV": {"r²SCAN+rVV10": 0.02}}, {"quantity": "desorption energy of what leaves", "definition": "The energy of the products apart less that of the path's end. It includes the surface's relaxation afterwards, and no barrier to it was searched for.", "eV": {"r²SCAN+rVV10": 0.43, "HSE06-D3(BJ)": 0.58, "rev-vdW-DF2": 0.38, "RPBE": -0.26, "ωB97M-V on a cluster": 0.53}, "agreement": "The slab's 3 methods with dispersion agree on the sign, and span 0.20 eV, or 47% of r²SCAN+rVV10's value. RPBE, without dispersion, has the opposite sign to r²SCAN+rVV10.", "zero_point_term_to_add_eV": {"r²SCAN+rVV10": -0.01}}], "rate_constants": {"about": "log₁₀ of rates in s⁻¹ over one saddle at one site, by harmonic transition-state theory. Each takes its method's energies, and r²SCAN+rVV10's quantum vibrations of the atoms that the zero-point terms cover, with those under 50 cm⁻¹ raised to that. The spread is that of the methods with dispersion. It isn't the whole error, since tunnelling, other paths, anharmonic motion and the other atoms' entropy are left out. None is given where a barrier is too low for the theory, or from a molecule that the method binds by under 3kT. They haven't been checked against measurements, and aren't rates of growth or etching.", "tables": [{"of": "From the gas over the saddle. It's for a free site and an ideal gas at 1 Torr, and holds while adsorbed molecules mostly desorb again. None is given where they would mostly fill the site.", "rates": [{"celsius": 25, "log10_per_second": {"r²SCAN+rVV10": null, "HSE06-D3(BJ)": null, "rev-vdW-DF2": null, "RPBE": 3.8, "ωB97M-V on a cluster": 0.9}}, {"celsius": 250, "log10_per_second": {"r²SCAN+rVV10": null, "HSE06-D3(BJ)": 4.3, "rev-vdW-DF2": null, "RPBE": 4.0, "ωB97M-V on a cluster": 2.3}}, {"celsius": 600, "log10_per_second": {"r²SCAN+rVV10": null, "HSE06-D3(BJ)": 4.3, "rev-vdW-DF2": null, "RPBE": 4.2, "ωB97M-V on a cluster": 3.2}}]}, {"of": "From the adsorbed complex over the saddle. The molecule can desorb instead, so this doesn't rank gases by how readily they react.", "rates": [{"celsius": 25, "log10_per_second": {"r²SCAN+rVV10": 5.6, "HSE06-D3(BJ)": 4.2, "rev-vdW-DF2": 7.6, "RPBE": 5.2, "ωB97M-V on a cluster": 3.2}, "spread_in_decades": 4.4}, {"celsius": 250, "log10_per_second": {"r²SCAN+rVV10": 8.5, "HSE06-D3(BJ)": 7.8, "rev-vdW-DF2": 9.7, "RPBE": 8.3, "ωB97M-V on a cluster": 7.2}, "spread_in_decades": 2.5}, {"celsius": 600, "log10_per_second": {"r²SCAN+rVV10": 10.1, "HSE06-D3(BJ)": 9.6, "rev-vdW-DF2": 10.8, "RPBE": 10.0, "ωB97M-V on a cluster": 9.3}, "spread_in_decades": 1.5}]}, {"of": "Backwards from the path's end over the saddle. The molecule can desorb instead, so this doesn't rank gases by how readily they react.", "rates": [{"celsius": 25, "log10_per_second": {"r²SCAN+rVV10": -57.7, "HSE06-D3(BJ)": -57.2, "rev-vdW-DF2": -51.2, "RPBE": null, "ωB97M-V on a cluster": -62.6}, "spread_in_decades": 11.4}, {"celsius": 250, "log10_per_second": {"r²SCAN+rVV10": -27.6, "HSE06-D3(BJ)": -27.4, "rev-vdW-DF2": -23.9, "RPBE": null, "ωB97M-V on a cluster": -30.4}, "spread_in_decades": 6.5}, {"celsius": 600, "log10_per_second": {"r²SCAN+rVV10": -11.7, "HSE06-D3(BJ)": -11.5, "rev-vdW-DF2": -9.4, "RPBE": null, "ωB97M-V on a cluster": -13.3}, "spread_in_decades": 3.9}]}]}, "notes": ["A separate search over sites and conformers found no product of this equation alone that lies more than 0.05 eV below this path's."], "states": {"about": "All of these are r²SCAN+rVV10's, unless a key names another method. An atom's number is its place in the cell, and a bonded neighbour is any atom within about 1.3 times the sum of the covalent radii, which at a saddle can be a mere contact. Energies count from the surface before the step, with any arriving gas far away. An imaginary wavenumber is from DFT's curvature along a direction that the optimiser's model gave, so its size is a lower limit. Bader's charges are left out where their basins were doubtful, and on a slab with covalent bonds between like atoms, where their signs can mislead. Löwdin's are on another scale, and are too positive by the electrons that their orbitals miss, as their mean shows. Atoms' moments are Hirshfeld's. A slab's gap and edges are those of the whole thin slab at its k-points, surface states and underside included, so they aren't the material's own. Those points omit Γ, so they can overstate even the slab's gap, and serve only to compare states. Where a molecule has no bound empty level, its LUMO is a state of its box. The dipole is the whole cell's, and is positive where its positive end is on top.", "in_order": [{"state": "the surface before the step", "is": "a minimum", "lengths_Å": {"Ge49–Ge42": 2.63}, "bonded_neighbours_Å": {"Ge42": "Ge50 2.49, Ge37 2.53, Ge34 2.57, Ge49 2.63", "Ge49": "Br73 2.35, Br81 2.35, Br83 2.36, Br82 2.84, Br84 2.90, Ge42 2.63"}, "loewdin_charges_e": {"Ge42": 0.05, "Ge49": 0.51, "mean of all atoms": 0.03}, "gap_eV": {"r²SCAN+rVV10": 1.1, "HSE06-D3(BJ)": 1.49}, "band_edges_from_the_vacuum_eV": {"r²SCAN+rVV10": {"highest_filled": -6.27, "lowest_empty": -5.17}, "HSE06-D3(BJ)": {"highest_filled": -6.49, "lowest_empty": -5.0}}, "dipole_e_Å": -1.02}, {"state": "the arriving gas", "is": "an atom of Cl", "bonded_neighbours_Å": {"Cl85": "none"}, "loewdin_charges_e": {"Cl85": 0.01, "mean of all atoms": 0.01}, "moments_muB": {"molecule": 1.0, "Cl85": 1.0}}, {"state": "the adsorbed complex", "is": "a minimum off the path, the lowest that was found with the gas whole, which may lie at another site", "energy_eV": -0.61, "lengths_Å": {"Cl85–Br79": 2.67, "Cl85–Br74": 3.29}, "bonded_neighbours_Å": {"Br74": "Ge50 2.32", "Br79": "Ge55 2.37, Cl85 2.67", "Cl85": "Br79 2.67"}, "loewdin_charges_e": {"Br74": -0.09, "Br79": 0.07, "Cl85": -0.27, "mean of all atoms": 0.03}, "moments_muB": {"cell": 1.0, "Cl85": 0.6, "Br79": 0.25}, "gap_eV": {"r²SCAN+rVV10": 0.67, "HSE06-D3(BJ)": 1.2}, "dipole_e_Å": -1.35, "other_bonds_since_the_reactants": "Br79–Cl85 formed"}, {"state": "the path's start", "is": "a minimum", "energy_eV": -0.56, "lengths_Å": {"Ge49–Cl85": 4.58, "Ge49–Ge42": 2.63}, "other_bonds_since_the_reactants": "Br74–Cl85 formed"}, {"state": "the saddle", "is": "a saddle", "energy_eV": -0.2, "lengths_Å": {"Ge49–Cl85": 2.97, "Ge49–Ge42": 2.81}, "angles_deg": {"Ge42–Ge49–Cl85": 130}, "imaginary_wavenumber_per_cm": 151, "bonded_neighbours_Å": {"Ge42": "Ge50 2.50, Ge37 2.54, Ge34 2.58, Ge49 2.81", "Ge49": "Br83 2.31, Br81 2.35, Br73 2.36, Ge42 2.81", "Cl85": "none"}, "loewdin_charges_e": {"Ge42": 0.03, "Ge49": 0.58, "Cl85": -0.31, "mean of all atoms": 0.03}, "moments_muB": {"cell": 1.0, "Cl85": 0.49, "Br74": 0.21}, "gap_eV": {"r²SCAN+rVV10": 0.26, "HSE06-D3(BJ)": 0.58}, "dipole_e_Å": -1.21}, {"state": "the path's end", "is": "a minimum", "energy_eV": -4.34, "lengths_Å": {"Ge49–Cl85": 2.13, "Ge49–Ge42": 7.0}, "bonded_neighbours_Å": {"Ge42": "Ge37 2.44, Ge50 2.45, Ge34 2.46", "Ge49": "Cl85 2.13, Br83 2.27, Br81 2.27, Br73 2.28", "Cl85": "Ge49 2.13"}, "loewdin_charges_e": {"Ge42": 0.04, "Ge49": 0.84, "Cl85": -0.19, "mean of all atoms": 0.03}, "moments_muB": {"cell": 1.0, "Ge42": 0.42}, "gap_eV": {"r²SCAN+rVV10": 0.66, "HSE06-D3(BJ)": 0.97}, "dipole_e_Å": -0.97, "other_bonds_since_the_reactants": "Ge49–Br82 and Ge49–Br84 parted"}, {"state": "the surface after the step", "is": "a minimum", "bonded_neighbours_Å": {"Ge42": "Ge37 2.44, Ge50 2.45, Ge34 2.46"}, "loewdin_charges_e": {"Ge42": 0.04, "mean of all atoms": 0.03}, "moments_muB": {"cell": 1.0, "Ge42": 0.42}, "gap_eV": {"r²SCAN+rVV10": 0.66, "HSE06-D3(BJ)": 0.97}, "band_edges_from_the_vacuum_eV": {"r²SCAN+rVV10": {"highest_filled": -5.73, "lowest_empty": -5.07}, "HSE06-D3(BJ)": {"highest_filled": -5.91, "lowest_empty": -4.94}}, "dipole_e_Å": -0.89}, {"state": "the leaving gas", "is": "a molecule of GeBr₃Cl", "lengths_Å": {"Ge49–Cl85": 2.13}, "bonded_neighbours_Å": {"Ge49": "Cl85 2.13, Br81 2.27, Br73 2.27, Br83 2.27", "Cl85": "Ge49 2.13"}, "loewdin_charges_e": {"Ge49": 0.86, "Cl85": -0.2, "mean of all atoms": 0.05}, "homo_lumo_gap_eV": {"r²SCAN+rVV10": 4.16, "HSE06-D3(BJ)": 5.05}}]}, "structures": {"about": "Positions in Å of the reacting groups and the atoms that hold them, with the vacuum along +z. The minima and saddles are r²SCAN+rVV10's. The slab is periodic in its plane, so two bonded atoms may be printed a cell apart.", "the path's start": "Ge34 5.72 8.41 12.87; Ge37 8.43 5.69 12.62; Ge42 7.21 6.99 14.40; Ge49 6.52 6.44 16.88; Ge50 9.27 8.00 15.34; Br73 6.12 8.75 16.98; Br74 9.56 9.17 17.39; Br81 8.59 5.90 17.84; Br82 6.46 3.66 16.34; Br83 5.19 5.81 18.70; Br84 4.08 5.94 15.42; Cl85 8.46 9.42 19.76", "the saddle": "Ge34 5.74 8.39 12.89; Ge37 8.42 5.71 12.63; Ge42 7.19 6.95 14.47; Ge49 6.72 6.59 17.22; Ge50 9.30 7.98 15.32; Br73 6.03 8.81 16.81; Br74 9.52 8.97 17.44; Br81 8.77 5.58 17.75; Br82 6.43 3.70 16.26; Br83 5.22 5.80 18.79; Br84 4.17 5.98 15.40; Cl85 7.71 8.17 19.53", "the path's end": "Ge34 5.71 8.46 12.68; Ge37 8.47 5.65 12.49; Ge42 7.10 6.95 14.04; Ge49 6.47 4.84 20.68; Ge50 8.98 7.89 15.29; Br73 5.23 6.19 19.32; Br74 8.44 8.38 17.48; Br81 8.68 5.29 20.40; Br82 7.35 4.36 16.79; Br83 6.04 2.67 20.18; Br84 4.55 5.85 15.52; Cl85 5.92 5.22 22.70"}, "notes_on_the_results": {"doubts": ["The layer is crowded, with a Br of the reacting atom 3.13 Å from another atom's, and the energies include that strain or its relief.", "By the path's end, Ge49–Br82 and Ge49–Br84 parted too. The equation doesn't show that, and the energies include it."]}, "run_times": ["r²SCAN+rVV10 relaxation, with the learned potential PET-MAD choosing the steps, 18 runs (80 to 85 atoms): 38 to 10,743 s each on 16 vCPUs (AMD EPYC, AMD EPYC 9755, Intel Xeon, Intel Xeon 6975P-C, Intel Xeon Platinum 8259CL).", "r²SCAN+rVV10 single point, with a search for lower electronic states, 24 runs (80 to 85 atoms): 90 to 513 s each on 16 vCPUs (AMD EPYC, AMD EPYC 9755, Intel Xeon, Intel Xeon 6975P-C, Intel Xeon Platinum 8259CL).", "search for the lowest product with the learned potential PET-MAD and D3(BJ), 3 runs (82 to 85 atoms): 84 to 289 s each on 16 vCPUs (AMD EPYC).", "r²SCAN+rVV10 relaxation of a molecule in the DFT code, with the learned potential PET-MAD choosing the steps, 5 runs (1 to 5 atoms): 9 to 75 s each on 8 vCPUs (AMD EPYC, AMD EPYC 9755).", "r²SCAN+rVV10 single point of a molecule in the DFT code, with a search for lower electronic states, 5 runs (1 to 5 atoms): 12 to 127 s each on 8 vCPUs (AMD EPYC, AMD EPYC 9755).", "relaxations with the learned potential PET-MAD and D3(BJ) (84 atoms): 225 s on 8 vCPUs (AMD EPYC).", "search for the step's paths with the learned potential PET-MAD and D3(BJ) (85 atoms): 3,688 s on 16 vCPUs (AMD EPYC).", "starts for a second search with the learned potential PET-MAD and D3(BJ) (85 atoms): 203 s on 8 vCPUs (Intel Xeon).", "searches for saddles and their ends with a learned potential, and not DFT (85 atoms): 103 s on one shared H100.", "single points on a second search's paths with the learned potential PET-MAD and D3(BJ) (85 atoms): 137 s on 4 vCPUs (Intel Xeon).", "r²SCAN+rVV10 search for saddles and their ends in the DFT code, with the learned potential PET-MAD choosing the steps (85 atoms): 12,620 s on 16 vCPUs (AMD EPYC).", "first guesses at the step's saddles with the learned potential PET-MAD and D3(BJ) (85 atoms): 301 s on 16 vCPUs (AMD EPYC).", "relaxations with a learned potential, and not DFT (80 atoms): 14 s on one shared H100.", "checks of the proposed structures with the learned potential PET-MAD and D3(BJ) (85 atoms): 44 s on 8 vCPUs (Intel Xeon).", "rev-vdW-DF2 single point, with a search for lower electronic states, 3 runs (80 to 84 atoms): 195 to 543 s each on 16 vCPUs (AMD EPYC 9755, Intel Xeon).", "RPBE single point, with a search for lower electronic states, 3 runs (80 to 84 atoms): 136 to 225 s each on 16 vCPUs (AMD EPYC 9755, Intel Xeon).", "HSE06-D3(BJ) single point, with a search for lower electronic states, 3 runs (80 to 84 atoms): 23 to 28 s each on one H100.", "rev-vdW-DF2 single point of a molecule in the DFT code, with a search for lower electronic states, 2 runs (1 to 5 atoms): 22 to 102 s each on 8 vCPUs (AMD EPYC).", "RPBE single point of a molecule in the DFT code, with a search for lower electronic states, 2 runs (1 to 5 atoms): 18 to 35 s each on 8 vCPUs (AMD EPYC).", "HSE06-D3(BJ) single point of a molecule in the DFT code, with a search for lower electronic states, 2 runs (1 to 5 atoms): 26 to 33 s each on 8 vCPUs (AMD EPYC).", "rev-vdW-DF2 single points on 4 structures in the DFT code, with a search for lower electronic states, 2 runs (85 atoms): 1,005 to 1,581 s each on 16 vCPUs (AMD EPYC 9755, Intel Xeon Platinum 8259CL).", "RPBE single points on 4 structures in the DFT code, with a search for lower electronic states, 2 runs (85 atoms): 621 to 815 s each on 16 vCPUs (Intel Xeon 6975P-C).", "HSE06-D3(BJ) single points on 4 structures in the DFT code, with a search for lower electronic states, 2 runs (85 atoms): 92 to 95 s each on one H100.", "r²SCAN+rVV10 force constants by finite differences in the DFT code, 10 runs (80 to 85 atoms): 1,665 to 5,501 s each on 16 vCPUs (AMD EPYC 9755, Intel Xeon, Intel Xeon 6975P-C, Intel Xeon Platinum 8488C).", "r²SCAN+rVV10 force constants by finite differences in the DFT code, 2 runs (1 to 5 atoms): 79 to 80 s each on 8 vCPUs (AMD EPYC).", "search for open lines to the bond with the learned potential PET-MAD and D3(BJ) (85 atoms): 425 s on 16 vCPUs (Intel Xeon).", "r²SCAN+rVV10 search for a direct attack in the DFT code, with the learned potential PET-MAD choosing the steps, 5 runs (85 atoms): 5,653 to 10,198 s each on 16 vCPUs (AMD EPYC 9755, Intel Xeon 6975P-C).", "single points of a molecule or a capped cluster in HSE06-D3(BJ), ωB97M-V, r²SCAN+rVV10, in a triple-zeta basis, in the DFT code, 5 runs (31 to 36 atoms): 84 to 643 s each on 16 vCPUs (AMD EPYC 9755, Intel Xeon 6975P-C).", "single points of a molecule or a capped cluster in HSE06-D3(BJ), ωB97M-V, r²SCAN+rVV10, in a triple-zeta basis, in the DFT code, 2 runs (1 to 5 atoms): 4 to 9 s each on 8 vCPUs (AMD EPYC, AMD EPYC 9755)."]}